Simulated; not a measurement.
{"material": "amorphous Al₀.₈La₀.₂O₁.₀₉N₀.₂₇ on 4H-SiC", "family": "amorphous insulators on GaN and silicon carbide", "design": {"channel": "4H-SiC", "host": "Al", "guest": "La", "share": 0.2, "nitrogen": 0.2}, "what": "one periodic stack of amorphous Al₀.₈La₀.₂O₁.₀₉N₀.₂₇ and 4H-SiC(0001), with two interfaces", "formula": "Al38La9C120H24N15O60Si120", "method": "Quenched from the melt with the learned potential PET-MAD, and partly relaxed in r²SCAN with the channel's inner planes held. The barriers use this stack's line-up, HSE06 edges for the channel, and dielectric-dependent PBE0 edges for the vibrating glass. The channel is two mirrored halves, whose backs are capped with hydrogen and face each other across a gap.", "check_against_measurements": {"summary": "Barriers for holes were compared with 18 photoemission values from three groups, mostly of simple oxides on GaN. A change of insulator within one group's values was 0.63 eV off, against 1.03 eV for predicting no change, but among the metal oxides alone it was hardly better than predicting no change. Barriers for electrons failed the same check (1.6 eV off, no better than no change), and oxynitrides, the interface's own dipole and the other properties are unchecked.", "properties": {"barrier for holes": {"bar": "missed, with an error in a change of 0.63 eV, where 0.5 was allowed and predicting no change gives 1.03", "least_change_taken_as_resolved": "0.65 eV"}}, "failed": {"barrier for electrons": "an error in a change of 1.63 eV, against a bar of 0.50 and 1.60 for predicting no change"}}, "known_limit": "Against 12 measured cases on GaN and SiC, ten of this method's conduction edges were within about 0.8 eV, as often high as low. MgO's was about 3 eV too low, and that of an oxide of Al and Ti 1.5 eV too high. So a change in the barrier for electrons between insulators was no better than predicting none.", "caveats": ["By our own rule, a cell is partly crystallised if its cations' strongest Bragg peak is over half a perfect crystal's. Glassy ones have 0.15 to 0.4 of it, and some lie between.", "The hybrid's gaps of these glasses can miss those of real films by about 2 eV either way. Silica's is 9.9 eV against a measured 8.9 (Afanas'ev and Stesmans, 2000), and MgO's barriers on GaN are 2.3 eV for holes and 0.1 for electrons, against a measured 1.2 and 2.8 (Supardan and colleagues, 2019)."], "against_photoemission": "This very pair wasn't compared. In the check's Al₂O₃ on 4H-SiC, the insulator's conduction edge over the channel's valence edge is 0.82 eV below one group's measured value, and the barrier for holes is 0.71 eV above one group's measured value. Nitrogen moves the valence edge, and this design may miss by another amount.", "quench_ps": 13.8, "partly_crystallised": false, "strongest_bragg_peak_of_the_cations": 0.249, "barriers_ev": {"electrons": 0.713, "holes": 1.454}, "r2scan_gap_at_one_k_point_ev": 2.728, "largest_force_left_ev_angstrom": 0.073, "structure_from_learned_potential": {"lattice_angstrom": [[9.228, 5.328, 0.0], [-9.228, 5.328, 0.0], [0.0, 0.0, 45.307]], "sites_fractional": [["Si", 0.9976, 0.4999, 0.605], ["Si", 0.1736, 0.8387, 0.6064], ["Si", 0.9976, 0.0005, 0.6055], ["Si", 0.1655, 0.3376, 0.6069], ["Si", 0.3326, 0.6689, 0.6042], ["Si", 0.3396, 0.1741, 0.6035], ["Si", 0.5021, 0.5075, 0.6057], ["Si", 0.6654, 0.8416, 0.6051], ["Si", 0.5024, 0.0091, 0.6039], ["Si", 0.6693, 0.3418, 0.6044], ["Si", 0.8383, 0.6738, 0.6031], ["Si", 0.8339, 0.1704, 0.6059], ["C", 0.1654, 0.6682, 0.5918], ["C", 0.3349, 0.0049, 0.5907], ["C", 0.1671, 0.1699, 0.5925], ["C", 0.3334, 0.5028, 0.5913], ["C", 0.4986, 0.8377, 0.591], ["C", 0.5042, 0.3413, 0.5904], ["C", 0.6692, 0.6749, 0.5918], ["C", 0.8332, 0.0043, 0.5913], ["C", 0.6706, 0.1747, 0.5913], ["C", 0.835, 0.5046, 0.5904], ["C", 0.0061, 0.8389, 0.5913], ["C", 0.9996, 0.335, 0.5915], ["Si", 0.1661, 0.6667, 0.5496], ["Si", 0.3331, 0.0004, 0.5492], ["Si", 0.1664, 0.1673, 0.5499], ["Si", 0.333, 0.5, 0.5496], ["Si", 0.4997, 0.8337, 0.5492], ["Si", 0.5009, 0.3348, 0.549], ["Si", 0.6668, 0.6682, 0.5495], ["Si", 0.8333, 0.0008, 0.5494], ["Si", 0.6677, 0.1684, 0.5493], ["Si", 0.8335, 0.5003, 0.5489], ["Si", 0.0017, 0.8346, 0.5494], ["Si", 1.0, 0.3334, 0.5496], ["C", 0.1667, 0.5, 0.5355], ["C", 0.3333, 0.8333, 0.5355], ["C", 0.1667, 1.0, 0.5355], ["C", 0.3333, 0.3333, 0.5355], ["C", 0.5, 0.6667, 0.5355], ["C", 0.5, 0.1667, 0.5355], ["C", 0.6667, 0.5, 0.5355], ["C", 0.8333, 0.8333, 0.5355], ["C", 0.6667, 1.0, 0.5355], ["C", 0.8333, 0.3333, 0.5355], ["C", 0.0, 0.6667, 0.5355], ["C", 0.0, 0.1667, 0.5355], ["Si", 0.1667, 0.5, 0.4937], ["Si", 0.3333, 0.8333, 0.4937], ["Si", 0.1667, 1.0, 0.4937], ["Si", 0.3333, 0.3333, 0.4937], ["Si", 0.5, 0.6667, 0.4937], ["Si", 0.5, 0.1667, 0.4937], ["Si", 0.6667, 0.5, 0.4937], ["Si", 0.8333, 0.8333, 0.4937], ["Si", 0.6667, 1.0, 0.4937], ["Si", 0.8333, 0.3333, 0.4937], ["Si", 0.0, 0.6667, 0.4937], ["Si", 0.0, 0.1667, 0.4937], ["C", 0.1667, 0.6667, 0.4798], ["C", 0.3333, 0.0, 0.4798], ["C", 0.1667, 0.1667, 0.4798], ["C", 0.3333, 0.5, 0.4798], ["C", 0.5, 0.8333, 0.4798], ["C", 0.5, 0.3333, 0.4798], ["C", 0.6667, 0.6667, 0.4798], ["C", 0.8333, 0.0, 0.4798], ["C", 0.6667, 0.1667, 0.4798], ["C", 0.8333, 0.5, 0.4798], ["C", 0.0, 0.8333, 0.4798], ["C", 0.0, 0.3333, 0.4798], ["Si", 0.1667, 0.6667, 0.4381], ["Si", 0.3333, 0.0, 0.4381], ["Si", 0.1667, 0.1667, 0.4381], ["Si", 0.3333, 0.5, 0.4381], ["Si", 0.5, 0.8333, 0.4381], ["Si", 0.5, 0.3333, 0.4381], ["Si", 0.6667, 0.6667, 0.4381], ["Si", 0.8333, 0.0, 0.4381], ["Si", 0.6667, 0.1667, 0.4381], ["Si", 0.8333, 0.5, 0.4381], ["Si", 0.0, 0.8333, 0.4381], ["Si", 0.0, 0.3333, 0.4381], ["C", 1.0, 0.5, 0.4244], ["C", 0.1667, 0.8333, 0.4244], ["C", 0.0, 0.0, 0.4244], ["C", 0.1667, 0.3333, 0.4244], ["C", 0.3333, 0.6667, 0.4244], ["C", 0.3333, 0.1667, 0.4244], ["C", 0.5, 0.5, 0.4244], ["C", 0.6667, 0.8333, 0.4244], ["C", 0.5, 1.0, 0.4244], ["C", 0.6667, 0.3333, 0.4244], ["C", 0.8333, 0.6667, 0.4244], ["C", 0.8333, 0.1667, 0.4244], ["Si", 1.0, 0.5, 0.3826], ["Si", 0.1667, 0.8333, 0.3826], ["Si", 0.0, 0.0, 0.3826], ["Si", 0.1667, 0.3333, 0.3826], ["Si", 0.3333, 0.6667, 0.3826], ["Si", 0.3333, 0.1667, 0.3826], ["Si", 0.5, 0.5, 0.3826], ["Si", 0.6667, 0.8333, 0.3826], ["Si", 0.5, 1.0, 0.3826], ["Si", 0.6667, 0.3333, 0.3826], ["Si", 0.8333, 0.6667, 0.3826], ["Si", 0.8333, 0.1667, 0.3826], ["C", 0.1667, 0.6667, 0.3686], ["C", 0.3333, 0.0, 0.3686], ["C", 0.1667, 0.1667, 0.3686], ["C", 0.3333, 0.5, 0.3686], ["C", 0.5, 0.8333, 0.3686], ["C", 0.5, 0.3333, 0.3686], ["C", 0.6667, 0.6667, 0.3686], ["C", 0.8333, 0.0, 0.3686], ["C", 0.6667, 0.1667, 0.3686], ["C", 0.8333, 0.5, 0.3686], ["C", 0.0, 0.8333, 0.3686], ["C", 0.0, 0.3333, 0.3686], ["H", 0.1667, 0.6667, 0.345], ["H", 0.3333, 0.0, 0.345], ["H", 0.1667, 0.1667, 0.345], ["H", 0.3333, 0.5, 0.345], ["H", 0.5, 0.8333, 0.345], ["H", 0.5, 0.3333, 0.345], ["H", 0.6667, 0.6667, 0.345], ["H", 0.8333, 0.0, 0.345], ["H", 0.6667, 0.1667, 0.345], ["H", 0.8333, 0.5, 0.345], ["H", 0.0, 0.8333, 0.345], ["H", 0.0, 0.3333, 0.345], ["Si", 0.9992, 0.5019, 0.9982], ["Si", 0.1662, 0.8302, 0.9986], ["Si", 0.0006, 0.999, 1.0], ["Si", 0.1674, 0.335, 0.0022], ["Si", 0.3278, 0.6657, 0.9979], ["Si", 0.3292, 0.1642, 0.9999], ["Si", 0.4986, 0.5023, 0.0017], ["Si", 0.6663, 0.8366, 0.0004], ["Si", 0.5008, 0.0045, 0.9992], ["Si", 0.6671, 0.3358, 0.9993], ["Si", 0.8311, 0.6683, 0.9985], ["Si", 0.8328, 0.1649, 0.0011], ["C", 0.165, 0.6655, 0.0138], ["C", 0.3328, 0.9992, 0.0131], ["C", 0.1654, 0.1661, 0.0144], ["C", 0.3323, 0.5028, 0.0141], ["C", 0.4973, 0.8347, 0.0122], ["C", 0.4982, 0.3329, 0.0133], ["C", 0.6667, 0.6694, 0.0143], ["C", 0.834, 0.0, 0.0143], ["C", 0.6675, 0.1682, 0.0136], ["C", 0.8327, 0.5021, 0.0126], ["C", 0.9999, 0.8328, 0.0126], ["C", 0.9977, 0.3337, 0.0134], ["Si", 0.1664, 0.6665, 0.0552], ["Si", 0.3332, 0.9994, 0.0552], ["Si", 0.1665, 0.1662, 0.0559], ["Si", 0.3331, 0.501, 0.0558], ["Si", 0.4988, 0.8333, 0.055], ["Si", 0.4997, 0.3331, 0.0554], ["Si", 0.6671, 0.6674, 0.0557], ["Si", 0.8336, 0.9998, 0.0559], ["Si", 0.6668, 0.1669, 0.0556], ["Si", 0.8335, 0.5008, 0.0549], ["Si", 1.0, 0.8329, 0.055], ["Si", 0.9993, 0.3337, 0.0556], ["C", 0.1667, 0.5, 0.0693], ["C", 0.3333, 0.8333, 0.0693], ["C", 0.1667, 1.0, 0.0693], ["C", 0.3333, 0.3333, 0.0693], ["C", 0.5, 0.6667, 0.0693], ["C", 0.5, 0.1667, 0.0693], ["C", 0.6667, 0.5, 0.0693], ["C", 0.8333, 0.8333, 0.0693], ["C", 0.6667, 1.0, 0.0693], ["C", 0.8333, 0.3333, 0.0693], ["C", 0.0, 0.6667, 0.0693], ["C", 0.0, 0.1667, 0.0693], ["Si", 0.1667, 0.5, 0.1111], ["Si", 0.3333, 0.8333, 0.1111], ["Si", 0.1667, 1.0, 0.1111], ["Si", 0.3333, 0.3333, 0.1111], ["Si", 0.5, 0.6667, 0.1111], ["Si", 0.5, 0.1667, 0.1111], ["Si", 0.6667, 0.5, 0.1111], ["Si", 0.8333, 0.8333, 0.1111], ["Si", 0.6667, 1.0, 0.1111], ["Si", 0.8333, 0.3333, 0.1111], ["Si", 0.0, 0.6667, 0.1111], ["Si", 0.0, 0.1667, 0.1111], ["C", 0.1667, 0.6667, 0.1251], ["C", 0.3333, 0.0, 0.1251], ["C", 0.1667, 0.1667, 0.1251], ["C", 0.3333, 0.5, 0.1251], ["C", 0.5, 0.8333, 0.1251], ["C", 0.5, 0.3333, 0.1251], ["C", 0.6667, 0.6667, 0.1251], ["C", 0.8333, 0.0, 0.1251], ["C", 0.6667, 0.1667, 0.1251], ["C", 0.8333, 0.5, 0.1251], ["C", 0.0, 0.8333, 0.1251], ["C", 0.0, 0.3333, 0.1251], ["Si", 0.1667, 0.6667, 0.1667], ["Si", 0.3333, 0.0, 0.1667], ["Si", 0.1667, 0.1667, 0.1667], ["Si", 0.3333, 0.5, 0.1667], ["Si", 0.5, 0.8333, 0.1667], ["Si", 0.5, 0.3333, 0.1667], ["Si", 0.6667, 0.6667, 0.1667], ["Si", 0.8333, 0.0, 0.1667], ["Si", 0.6667, 0.1667, 0.1667], ["Si", 0.8333, 0.5, 0.1667], ["Si", 0.0, 0.8333, 0.1667], ["Si", 0.0, 0.3333, 0.1667], ["C", 1.0, 0.5, 0.1805], ["C", 0.1667, 0.8333, 0.1805], ["C", 0.0, 0.0, 0.1805], ["C", 0.1667, 0.3333, 0.1805], ["C", 0.3333, 0.6667, 0.1805], ["C", 0.3333, 0.1667, 0.1805], ["C", 0.5, 0.5, 0.1805], ["C", 0.6667, 0.8333, 0.1805], ["C", 0.5, 1.0, 0.1805], ["C", 0.6667, 0.3333, 0.1805], ["C", 0.8333, 0.6667, 0.1805], ["C", 0.8333, 0.1667, 0.1805], ["Si", 1.0, 0.5, 0.2223], ["Si", 0.1667, 0.8333, 0.2223], ["Si", 0.0, 0.0, 0.2223], ["Si", 0.1667, 0.3333, 0.2223], ["Si", 0.3333, 0.6667, 0.2223], ["Si", 0.3333, 0.1667, 0.2223], ["Si", 0.5, 0.5, 0.2223], ["Si", 0.6667, 0.8333, 0.2223], ["Si", 0.5, 1.0, 0.2223], ["Si", 0.6667, 0.3333, 0.2223], ["Si", 0.8333, 0.6667, 0.2223], ["Si", 0.8333, 0.1667, 0.2223], ["C", 0.1667, 0.6667, 0.2362], ["C", 0.3333, 0.0, 0.2362], ["C", 0.1667, 0.1667, 0.2362], ["C", 0.3333, 0.5, 0.2362], ["C", 0.5, 0.8333, 0.2362], ["C", 0.5, 0.3333, 0.2362], ["C", 0.6667, 0.6667, 0.2362], ["C", 0.8333, 0.0, 0.2362], ["C", 0.6667, 0.1667, 0.2362], ["C", 0.8333, 0.5, 0.2362], ["C", 0.0, 0.8333, 0.2362], ["C", 0.0, 0.3333, 0.2362], ["H", 0.1667, 0.6667, 0.2598], ["H", 0.3333, 0.0, 0.2598], ["H", 0.1667, 0.1667, 0.2598], ["H", 0.3333, 0.5, 0.2598], ["H", 0.5, 0.8333, 0.2598], ["H", 0.5, 0.3333, 0.2598], ["H", 0.6667, 0.6667, 0.2598], ["H", 0.8333, 0.0, 0.2598], ["H", 0.6667, 0.1667, 0.2598], ["H", 0.8333, 0.5, 0.2598], ["H", 0.0, 0.8333, 0.2598], ["H", 0.0, 0.3333, 0.2598], ["Al", 0.2749, 0.6283, 0.7878], ["N", 0.2892, 0.2755, 0.8114], ["O", 0.8193, 0.4795, 0.8992], ["O", 0.3482, 0.5157, 0.6967], ["Al", 0.6197, 0.9833, 0.6622], ["O", 0.8035, 0.0926, 0.8578], ["O", 0.6028, 0.4211, 0.8369], ["O", 0.8372, 0.1467, 0.9632], ["O", 0.5875, 0.6538, 0.9144], ["O", 0.7052, 0.8674, 0.7793], ["La", 0.8299, 0.6101, 0.8623], ["Al", 0.4674, 0.1079, 0.7392], ["N", 0.0668, 0.0677, 0.7621], ["N", 0.3836, 0.5259, 0.8469], ["Al", 0.3112, 0.9376, 0.8399], ["O", 0.6291, 0.7721, 0.7249], ["Al", 0.984, 0.3002, 0.6653], ["N", 0.1592, 0.3469, 0.6451], ["Al", 0.2816, 0.7711, 0.6663], ["O", 0.5208, 0.0323, 0.9622], ["O", 0.1988, 0.8419, 0.6422], ["O", 0.4364, 0.775, 0.8064], ["O", 0.0987, 0.2376, 0.8533], ["Al", 0.9796, 0.6504, 0.7726], ["O", 0.1587, 0.6564, 0.6916], ["Al", 0.4742, 0.9586, 0.8886], ["O", 0.8304, 0.168, 0.643], ["O", 0.0081, 0.9243, 0.7021], ["O", 0.9473, 0.9694, 0.8204], ["O", 0.6623, 0.3263, 0.9636], ["Al", 0.6988, 0.1439, 0.8378], ["O", 0.713, 0.0226, 0.6974], ["Al", 0.2681, 0.2123, 0.7731], ["O", 0.4293, 0.3037, 0.6932], ["La", 0.4356, 0.2442, 0.8706], ["Al", 0.2929, 0.8769, 0.7663], ["O", 0.1618, 0.3268, 0.966], ["O", 0.4547, 0.8621, 0.6848], ["N", 0.4815, 0.9383, 0.7509], ["Al", 0.6959, 0.3646, 0.9249], ["O", 0.9227, 0.2361, 0.7463], ["N", 0.4962, 0.5061, 0.6434], ["O", 0.1092, 0.7361, 0.9095], ["Al", 0.6577, 0.676, 0.9501], ["O", 0.9068, 0.5737, 0.8068], ["O", 0.3287, 0.6621, 0.6413], ["Al", 0.4767, 0.4675, 0.821], ["O", 0.6303, 0.813, 0.8549], ["O", 0.4344, 0.216, 0.7647], ["N", 0.9131, 0.7729, 0.7583], ["Al", 0.7934, 0.185, 0.7185], ["O", 0.8117, 0.6727, 0.9624], ["Al", 0.8437, 0.5241, 0.6587], ["O", 0.3078, 0.6547, 0.9617], ["O", 0.8451, 0.5023, 0.7488], ["Al", 0.8313, 0.9458, 0.8518], ["O", 0.1818, 0.5446, 0.9093], ["Al", 0.6721, 0.8125, 0.8939], ["Al", 0.9885, 0.48, 0.8235], ["Al", 0.7763, 0.4045, 0.7136], ["O", 0.5856, 0.5259, 0.7379], ["O", 0.6483, 0.0992, 0.8013], ["O", 0.9709, 0.4818, 0.6415], ["O", 0.3792, 0.6098, 0.7589], ["Al", 0.1796, 0.6678, 0.883], ["La", 0.172, 0.1192, 0.6738], ["Al", 0.0702, 0.9274, 0.7378], ["O", 0.2994, 0.9419, 0.802], ["O", 0.5151, 0.0229, 0.6393], ["N", 0.5072, 0.3192, 0.917], ["O", 0.6729, 0.3675, 0.6423], ["Al", 0.6713, 0.0548, 0.9398], ["O", 0.3201, 0.1505, 0.9639], ["Al", 0.7782, 0.6208, 0.7333], ["La", 0.3349, 0.4541, 0.9254], ["Al", 0.0569, 0.1975, 0.7365], ["O", 0.0385, 0.5656, 0.8584], ["O", 0.8487, 0.6707, 0.6393], ["O", 0.0051, 0.5094, 0.9624], ["La", 0.9479, 0.3123, 0.8873], ["O", 0.6621, 0.8621, 0.6418], ["Al", 0.4508, 0.1539, 0.9403], ["O", 0.059, 0.2061, 0.9143], ["Al", 0.1499, 0.6562, 0.9429], ["O", 0.3658, 0.1906, 0.6394], ["Al", 0.8958, 0.9208, 0.7816], ["N", 0.1621, 0.687, 0.7655], ["O", 0.5271, 0.0826, 0.8565], ["O", 0.2589, 0.9759, 0.7371], ["Al", 0.0124, 0.1722, 0.9505], ["N", 0.7884, 0.562, 0.6946], ["Al", 0.2108, 0.3853, 0.8299], ["O", 0.585, 0.5701, 0.7921], ["O", 0.7196, 0.208, 0.917], ["Al", 0.335, 0.507, 0.6582], ["Al", 0.5684, 0.6664, 0.761], ["O", 0.8893, 0.349, 0.6937], ["O", 0.0392, 0.2184, 0.6968], ["Al", 0.5055, 0.3507, 0.6578], ["Al", 0.137, 0.1095, 0.835], ["O", 0.6034, 0.9272, 0.9091], ["La", 0.6649, 0.3501, 0.7889], ["N", 0.6486, 0.2275, 0.7266], ["N", 0.1354, 0.4704, 0.8069], ["N", 0.2118, 0.0188, 0.858], ["La", 0.1582, 0.5218, 0.7262], ["O", 0.256, 0.3151, 0.7409], ["O", 0.8177, 0.3313, 0.8351], ["N", 0.3453, 0.8039, 0.864], ["O", 0.9832, 0.9853, 0.6414], ["N", 0.8618, 0.8582, 0.8845], ["Al", 0.4446, 0.7194, 0.8438], ["Al", 0.5766, 0.9292, 0.7851], ["La", 0.7901, 0.7976, 0.6769], ["O", 0.0048, 0.013, 0.9634], ["O", 0.5035, 0.5225, 0.9656], ["O", 0.6693, 0.8393, 0.9638], ["Al", 0.417, 0.4246, 0.7184], ["Al", 0.5481, 0.8779, 0.7186], ["O", 0.3844, 0.0241, 0.911], ["La", 0.092, 0.9388, 0.9133], ["O", 0.1644, 0.8162, 0.9628]]}, "structure_after_r2scan": {"lattice_angstrom": [[9.228, 5.328, 0.0], [-9.228, 5.328, 0.0], [0.0, 0.0, 45.307]], "sites_fractional": [["Si", 0.9971, 0.4983, 0.605], ["Si", 0.1738, 0.8347, 0.6066], ["Si", 0.9978, 0.9968, 0.6057], ["Si", 0.1631, 0.3316, 0.607], ["Si", 0.332, 0.6639, 0.6042], ["Si", 0.3387, 0.1696, 0.6028], ["Si", 0.501, 0.5023, 0.6057], ["Si", 0.6653, 0.8361, 0.6048], ["Si", 0.5021, 0.0045, 0.6042], ["Si", 0.6681, 0.3368, 0.6035], ["Si", 0.8363, 0.6697, 0.6032], ["Si", 0.833, 0.1652, 0.6058], ["C", 0.1661, 0.6656, 0.5918], ["C", 0.3347, 0.0007, 0.5906], ["C", 0.1664, 0.166, 0.5922], ["C", 0.3322, 0.4984, 0.5914], ["C", 0.4981, 0.8335, 0.5911], ["C", 0.5032, 0.3373, 0.5899], ["C", 0.6679, 0.6702, 0.5916], ["C", 0.8332, 0.0003, 0.5912], ["C", 0.6698, 0.1701, 0.5912], ["C", 0.8337, 0.5016, 0.59], ["C", 0.0054, 0.8348, 0.5916], ["C", 0.9983, 0.332, 0.5918], ["Si", 0.1663, 0.6664, 0.5496], ["Si", 0.3331, 0.9995, 0.5492], ["Si", 0.1662, 0.1665, 0.5499], ["Si", 0.3328, 0.4992, 0.5497], ["Si", 0.4995, 0.833, 0.5493], ["Si", 0.5008, 0.3345, 0.5488], ["Si", 0.6665, 0.6673, 0.5495], ["Si", 0.8334, 0.0001, 0.5495], ["Si", 0.6677, 0.1676, 0.5493], ["Si", 0.8333, 0.5, 0.5488], ["Si", 0.0017, 0.8339, 0.5496], ["Si", 0.9996, 0.3328, 0.5498], ["C", 0.1667, 0.5, 0.5355], ["C", 0.3333, 0.8333, 0.5355], ["C", 0.1667, 1.0, 0.5355], ["C", 0.3333, 0.3333, 0.5355], ["C", 0.5, 0.6667, 0.5355], ["C", 0.5, 0.1667, 0.5355], ["C", 0.6667, 0.5, 0.5355], ["C", 0.8333, 0.8333, 0.5355], ["C", 0.6667, 1.0, 0.5355], ["C", 0.8333, 0.3333, 0.5355], ["C", 0.0, 0.6667, 0.5355], ["C", 0.0, 0.1667, 0.5355], ["Si", 0.1667, 0.5, 0.4937], ["Si", 0.3333, 0.8333, 0.4937], ["Si", 0.1667, 1.0, 0.4937], ["Si", 0.3333, 0.3333, 0.4937], ["Si", 0.5, 0.6667, 0.4937], ["Si", 0.5, 0.1667, 0.4937], ["Si", 0.6667, 0.5, 0.4937], ["Si", 0.8333, 0.8333, 0.4937], ["Si", 0.6667, 1.0, 0.4937], ["Si", 0.8333, 0.3333, 0.4937], ["Si", 0.0, 0.6667, 0.4937], ["Si", 0.0, 0.1667, 0.4937], ["C", 0.1667, 0.6667, 0.4798], ["C", 0.3333, 0.0, 0.4798], ["C", 0.1667, 0.1667, 0.4798], ["C", 0.3333, 0.5, 0.4798], ["C", 0.5, 0.8333, 0.4798], ["C", 0.5, 0.3333, 0.4798], ["C", 0.6667, 0.6667, 0.4798], ["C", 0.8333, 0.0, 0.4798], ["C", 0.6667, 0.1667, 0.4798], ["C", 0.8333, 0.5, 0.4798], ["C", 0.0, 0.8333, 0.4798], ["C", 0.0, 0.3333, 0.4798], ["Si", 0.1667, 0.6667, 0.4381], ["Si", 0.3333, 0.0, 0.4381], ["Si", 0.1667, 0.1667, 0.4381], ["Si", 0.3333, 0.5, 0.4381], ["Si", 0.5, 0.8333, 0.4381], ["Si", 0.5, 0.3333, 0.4381], ["Si", 0.6667, 0.6667, 0.4381], ["Si", 0.8333, 0.0, 0.4381], ["Si", 0.6667, 0.1667, 0.4381], ["Si", 0.8333, 0.5, 0.4381], ["Si", 0.0, 0.8333, 0.4381], ["Si", 0.0, 0.3333, 0.4381], ["C", 1.0, 0.5, 0.4244], ["C", 0.1667, 0.8333, 0.4244], ["C", 0.0, 0.0, 0.4244], ["C", 0.1667, 0.3333, 0.4244], ["C", 0.3333, 0.6667, 0.4244], ["C", 0.3333, 0.1667, 0.4244], ["C", 0.5, 0.5, 0.4244], ["C", 0.6667, 0.8333, 0.4244], ["C", 0.5, 1.0, 0.4244], ["C", 0.6667, 0.3333, 0.4244], ["C", 0.8333, 0.6667, 0.4244], ["C", 0.8333, 0.1667, 0.4244], ["Si", 1.0, 0.5, 0.3826], ["Si", 0.1667, 0.8333, 0.3826], ["Si", 0.0, 0.0, 0.3826], ["Si", 0.1667, 0.3333, 0.3826], ["Si", 0.3333, 0.6667, 0.3826], ["Si", 0.3333, 0.1667, 0.3826], ["Si", 0.5, 0.5, 0.3826], ["Si", 0.6667, 0.8333, 0.3826], ["Si", 0.5, 1.0, 0.3826], ["Si", 0.6667, 0.3333, 0.3826], ["Si", 0.8333, 0.6667, 0.3826], ["Si", 0.8333, 0.1667, 0.3826], ["C", 0.1667, 0.6667, 0.3686], ["C", 0.3333, 0.0, 0.3686], ["C", 0.1667, 0.1667, 0.3686], ["C", 0.3333, 0.5, 0.3686], ["C", 0.5, 0.8333, 0.3686], ["C", 0.5, 0.3333, 0.3686], ["C", 0.6667, 0.6667, 0.3686], ["C", 0.8333, 0.0, 0.3686], ["C", 0.6667, 0.1667, 0.3686], ["C", 0.8333, 0.5, 0.3686], ["C", 0.0, 0.8333, 0.3686], ["C", 0.0, 0.3333, 0.3686], ["H", 0.1667, 0.6667, 0.345], ["H", 0.3333, 0.0, 0.345], ["H", 0.1667, 0.1667, 0.345], ["H", 0.3333, 0.5, 0.345], ["H", 0.5, 0.8333, 0.345], ["H", 0.5, 0.3333, 0.345], ["H", 0.6667, 0.6667, 0.345], ["H", 0.8333, 0.0, 0.345], ["H", 0.6667, 0.1667, 0.345], ["H", 0.8333, 0.5, 0.345], ["H", 0.0, 0.8333, 0.345], ["H", 0.0, 0.3333, 0.345], ["Si", 0.9983, 0.4997, 0.9992], ["Si", 0.1646, 0.831, 0.9999], ["Si", 0.9998, 0.9948, 0.0009], ["Si", 0.1663, 0.3318, 0.0013], ["Si", 0.3281, 0.6647, 0.9984], ["Si", 0.33, 0.162, 0.9998], ["Si", 0.4971, 0.4986, 0.0017], ["Si", 0.6657, 0.8347, 0.0006], ["Si", 0.5008, 0.0019, 0.9996], ["Si", 0.6684, 0.3346, 0.9987], ["Si", 0.8304, 0.6662, 0.999], ["Si", 0.8332, 0.1624, 0.0007], ["C", 0.165, 0.6652, 0.0142], ["C", 0.3332, 0.9979, 0.0135], ["C", 0.1659, 0.1644, 0.0144], ["C", 0.3309, 0.4999, 0.0138], ["C", 0.4974, 0.8329, 0.0126], ["C", 0.4987, 0.3309, 0.0131], ["C", 0.665, 0.667, 0.0143], ["C", 0.8332, 0.9977, 0.0145], ["C", 0.668, 0.1666, 0.0133], ["C", 0.8323, 0.5005, 0.0131], ["C", 0.9984, 0.83, 0.0138], ["C", 0.9978, 0.3316, 0.0133], ["Si", 0.1664, 0.6664, 0.0554], ["Si", 0.3334, 0.9993, 0.0553], ["Si", 0.1668, 0.1662, 0.0557], ["Si", 0.3325, 0.5002, 0.0556], ["Si", 0.4989, 0.833, 0.0551], ["Si", 0.4998, 0.3327, 0.0552], ["Si", 0.6667, 0.667, 0.0557], ["Si", 0.8333, 0.9994, 0.0559], ["Si", 0.6671, 0.1668, 0.0553], ["Si", 0.8332, 0.5004, 0.055], ["Si", 0.9995, 0.8322, 0.0554], ["Si", 0.9992, 0.333, 0.0554], ["C", 0.1667, 0.5, 0.0693], ["C", 0.3333, 0.8333, 0.0693], ["C", 0.1667, 1.0, 0.0693], ["C", 0.3333, 0.3333, 0.0693], ["C", 0.5, 0.6667, 0.0693], ["C", 0.5, 0.1667, 0.0693], ["C", 0.6667, 0.5, 0.0693], ["C", 0.8333, 0.8333, 0.0693], ["C", 0.6667, 1.0, 0.0693], ["C", 0.8333, 0.3333, 0.0693], ["C", 0.0, 0.6667, 0.0693], ["C", 0.0, 0.1667, 0.0693], ["Si", 0.1667, 0.5, 0.1111], ["Si", 0.3333, 0.8333, 0.1111], ["Si", 0.1667, 1.0, 0.1111], ["Si", 0.3333, 0.3333, 0.1111], ["Si", 0.5, 0.6667, 0.1111], ["Si", 0.5, 0.1667, 0.1111], ["Si", 0.6667, 0.5, 0.1111], ["Si", 0.8333, 0.8333, 0.1111], ["Si", 0.6667, 1.0, 0.1111], ["Si", 0.8333, 0.3333, 0.1111], ["Si", 0.0, 0.6667, 0.1111], ["Si", 0.0, 0.1667, 0.1111], ["C", 0.1667, 0.6667, 0.1251], ["C", 0.3333, 0.0, 0.1251], ["C", 0.1667, 0.1667, 0.1251], ["C", 0.3333, 0.5, 0.1251], ["C", 0.5, 0.8333, 0.1251], ["C", 0.5, 0.3333, 0.1251], ["C", 0.6667, 0.6667, 0.1251], ["C", 0.8333, 0.0, 0.1251], ["C", 0.6667, 0.1667, 0.1251], ["C", 0.8333, 0.5, 0.1251], ["C", 0.0, 0.8333, 0.1251], ["C", 0.0, 0.3333, 0.1251], ["Si", 0.1667, 0.6667, 0.1667], ["Si", 0.3333, 0.0, 0.1667], ["Si", 0.1667, 0.1667, 0.1667], ["Si", 0.3333, 0.5, 0.1667], ["Si", 0.5, 0.8333, 0.1667], ["Si", 0.5, 0.3333, 0.1667], ["Si", 0.6667, 0.6667, 0.1667], ["Si", 0.8333, 0.0, 0.1667], ["Si", 0.6667, 0.1667, 0.1667], ["Si", 0.8333, 0.5, 0.1667], ["Si", 0.0, 0.8333, 0.1667], ["Si", 0.0, 0.3333, 0.1667], ["C", 1.0, 0.5, 0.1805], ["C", 0.1667, 0.8333, 0.1805], ["C", 0.0, 0.0, 0.1805], ["C", 0.1667, 0.3333, 0.1805], ["C", 0.3333, 0.6667, 0.1805], ["C", 0.3333, 0.1667, 0.1805], ["C", 0.5, 0.5, 0.1805], ["C", 0.6667, 0.8333, 0.1805], ["C", 0.5, 1.0, 0.1805], ["C", 0.6667, 0.3333, 0.1805], ["C", 0.8333, 0.6667, 0.1805], ["C", 0.8333, 0.1667, 0.1805], ["Si", 1.0, 0.5, 0.2223], ["Si", 0.1667, 0.8333, 0.2223], ["Si", 0.0, 0.0, 0.2223], ["Si", 0.1667, 0.3333, 0.2223], ["Si", 0.3333, 0.6667, 0.2223], ["Si", 0.3333, 0.1667, 0.2223], ["Si", 0.5, 0.5, 0.2223], ["Si", 0.6667, 0.8333, 0.2223], ["Si", 0.5, 1.0, 0.2223], ["Si", 0.6667, 0.3333, 0.2223], ["Si", 0.8333, 0.6667, 0.2223], ["Si", 0.8333, 0.1667, 0.2223], ["C", 0.1667, 0.6667, 0.2362], ["C", 0.3333, 0.0, 0.2362], ["C", 0.1667, 0.1667, 0.2362], ["C", 0.3333, 0.5, 0.2362], ["C", 0.5, 0.8333, 0.2362], ["C", 0.5, 0.3333, 0.2362], ["C", 0.6667, 0.6667, 0.2362], ["C", 0.8333, 0.0, 0.2362], ["C", 0.6667, 0.1667, 0.2362], ["C", 0.8333, 0.5, 0.2362], ["C", 0.0, 0.8333, 0.2362], ["C", 0.0, 0.3333, 0.2362], ["H", 0.1667, 0.6667, 0.2598], ["H", 0.3333, 0.0, 0.2598], ["H", 0.1667, 0.1667, 0.2598], ["H", 0.3333, 0.5, 0.2598], ["H", 0.5, 0.8333, 0.2598], ["H", 0.5, 0.3333, 0.2598], ["H", 0.6667, 0.6667, 0.2598], ["H", 0.8333, 0.0, 0.2598], ["H", 0.6667, 0.1667, 0.2598], ["H", 0.8333, 0.5, 0.2598], ["H", 0.0, 0.8333, 0.2598], ["H", 0.0, 0.3333, 0.2598], ["Al", 0.2731, 0.5897, 0.7876], ["N", 0.2861, 0.2367, 0.8104], ["O", 0.8024, 0.4631, 0.8987], ["O", 0.3431, 0.4918, 0.6967], ["Al", 0.6221, 0.9725, 0.6617], ["O", 0.8046, 0.056, 0.8568], ["O", 0.5974, 0.3702, 0.833], ["O", 0.8392, 0.1382, 0.9631], ["O", 0.5859, 0.6352, 0.9147], ["O", 0.7036, 0.8311, 0.7781], ["La", 0.816, 0.5741, 0.8594], ["Al", 0.4674, 0.0731, 0.7383], ["N", 0.0664, 0.0285, 0.7611], ["N", 0.3934, 0.4876, 0.8458], ["Al", 0.304, 0.894, 0.8396], ["O", 0.6216, 0.7412, 0.7235], ["Al", 0.9854, 0.2527, 0.6667], ["N", 0.1567, 0.3345, 0.6451], ["Al", 0.2804, 0.7589, 0.6661], ["O", 0.519, 0.0228, 0.9623], ["O", 0.201, 0.8397, 0.6429], ["O", 0.4362, 0.7381, 0.8057], ["O", 0.1019, 0.1983, 0.8532], ["Al", 0.976, 0.6116, 0.7714], ["O", 0.1644, 0.6485, 0.6929], ["Al", 0.4684, 0.9224, 0.8883], ["O", 0.8271, 0.1524, 0.643], ["O", 0.0053, 0.8834, 0.7014], ["O", 0.9457, 0.9314, 0.8191], ["O", 0.6715, 0.3303, 0.9633], ["Al", 0.6985, 0.1084, 0.8378], ["O", 0.716, 0.993, 0.6966], ["Al", 0.2679, 0.1743, 0.772], ["O", 0.4257, 0.2807, 0.6922], ["La", 0.4347, 0.206, 0.8691], ["Al", 0.292, 0.8412, 0.7659], ["O", 0.158, 0.317, 0.9649], ["O", 0.4554, 0.8516, 0.6844], ["N", 0.4813, 0.9059, 0.7508], ["Al", 0.6886, 0.3396, 0.9244], ["O", 0.925, 0.1989, 0.7463], ["N", 0.4933, 0.4954, 0.6435], ["O", 0.1286, 0.7043, 0.9114], ["Al", 0.6541, 0.6698, 0.9506], ["O", 0.901, 0.5303, 0.8051], ["O", 0.3257, 0.6509, 0.6415], ["Al", 0.4759, 0.4255, 0.8182], ["O", 0.6304, 0.7785, 0.854], ["O", 0.4351, 0.1789, 0.7642], ["N", 0.9091, 0.7343, 0.7575], ["Al", 0.7961, 0.1523, 0.7189], ["O", 0.8107, 0.6726, 0.9631], ["Al", 0.8389, 0.5154, 0.6569], ["O", 0.3085, 0.66, 0.9622], ["O", 0.8453, 0.4655, 0.7467], ["Al", 0.8302, 0.9096, 0.8502], ["O", 0.1847, 0.479, 0.8994], ["Al", 0.673, 0.7887, 0.8931], ["Al", 0.9888, 0.4498, 0.8244], ["Al", 0.7761, 0.3697, 0.7109], ["O", 0.5824, 0.4964, 0.7365], ["O", 0.6499, 0.0632, 0.8012], ["O", 0.9739, 0.4907, 0.6408], ["O", 0.3746, 0.5703, 0.7585], ["Al", 0.1782, 0.6255, 0.8829], ["La", 0.1807, 0.0742, 0.6738], ["Al", 0.0677, 0.8871, 0.737], ["O", 0.2947, 0.9032, 0.8017], ["O", 0.5166, 0.0151, 0.6397], ["N", 0.4945, 0.2853, 0.9158], ["O", 0.6705, 0.3583, 0.6411], ["Al", 0.6684, 0.0317, 0.9401], ["O", 0.3229, 0.1445, 0.9639], ["Al", 0.7743, 0.5824, 0.7324], ["La", 0.3411, 0.4174, 0.9235], ["Al", 0.0586, 0.1607, 0.7359], ["O", 0.031, 0.5466, 0.8581], ["O", 0.8402, 0.6641, 0.6395], ["O", 0.0078, 0.5097, 0.9634], ["La", 0.9529, 0.2726, 0.8859], ["O", 0.661, 0.8493, 0.6415], ["Al", 0.4366, 0.1208, 0.9394], ["O", 0.0551, 0.1632, 0.9143], ["Al", 0.1534, 0.665, 0.9478], ["O", 0.3662, 0.1819, 0.6385], ["Al", 0.8939, 0.8832, 0.7803], ["N", 0.1603, 0.6499, 0.7655], ["O", 0.5269, 0.0452, 0.8562], ["O", 0.2581, 0.9395, 0.7361], ["Al", 0.0123, 0.1554, 0.9506], ["N", 0.7834, 0.5292, 0.6938], ["Al", 0.215, 0.3493, 0.8305], ["O", 0.5873, 0.5375, 0.7908], ["O", 0.7167, 0.1865, 0.9172], ["Al", 0.3304, 0.4916, 0.6581], ["Al", 0.5656, 0.6325, 0.7602], ["O", 0.8985, 0.3154, 0.6943], ["O", 0.0396, 0.1719, 0.6963], ["Al", 0.5041, 0.3401, 0.6573], ["Al", 0.1364, 0.0709, 0.8336], ["O", 0.6063, 0.9055, 0.9086], ["La", 0.6702, 0.3062, 0.7875], ["N", 0.6487, 0.1926, 0.7249], ["N", 0.1393, 0.4408, 0.8097], ["N", 0.2067, 0.9783, 0.8575], ["La", 0.1521, 0.4954, 0.7245], ["O", 0.2552, 0.2791, 0.7404], ["O", 0.8213, 0.2957, 0.8361], ["N", 0.3444, 0.7652, 0.8637], ["O", 0.9875, 0.9836, 0.6417], ["N", 0.8615, 0.8286, 0.8838], ["Al", 0.4437, 0.6795, 0.8431], ["Al", 0.5758, 0.8927, 0.7848], ["La", 0.782, 0.7813, 0.6781], ["O", 0.0027, 0.9995, 0.9647], ["O", 0.5009, 0.5157, 0.9657], ["O", 0.6653, 0.8364, 0.9636], ["Al", 0.4115, 0.3979, 0.718], ["Al", 0.5449, 0.8502, 0.7176], ["O", 0.3806, 0.9919, 0.9104], ["La", 0.0823, 0.9084, 0.9112], ["O", 0.1603, 0.8214, 0.9639]]}, "definitions": "The barrier for holes is the channel's valence edge less the insulator's, and that for electrons is the insulator's conduction edge less the channel's. By our own rule, the glass's valence edge passes over one filled level for every 20 anions, which in oxides usually puts it 0.2 to 0.7 eV under the highest, and with nitrogen can put it further. Its conduction edge passes over up to as many empty levels that are spread over fewer than ten atoms.", "run_times": ["r²SCAN and HSE06 on the channel's crystal (8 atoms): 8 s on 16 vCPUs (Intel Xeon).", "melt, quench and vibrations of the glass with PET-MAD, 6 runs (118 atoms): 2,097 to 2,229 s each on 4 vCPUs (AMD EPYC).", "r²SCAN relaxation of the glass in the DFT code, 6 runs (118 atoms): 132 to 334 s each on 16 vCPUs (Intel Xeon).", "levels of the glass in the DFT code, once with HSE06 and twice with dielectric-dependent PBE0, 6 runs (118 atoms): 230 to 458 s each on 16 vCPUs (AMD EPYC, Intel Xeon).", "melt and quench of the insulator on the channel with PET-MAD, 10 runs (290 atoms): 1,246 to 1,820 s each on 16 vCPUs (AMD EPYC).", "r²SCAN relaxation of the stack in the DFT code, 10 runs (386 atoms): 142 to 426 s each on 16 vCPUs (AMD EPYC, Intel Xeon)."]}